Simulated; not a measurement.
{"formula": "LaZn3As3", "space_group": "Pnma", "property": "point defect", "of": {"defect": "La on Zn's site", "site": ["Zn", "4c", 0.0511, 0.25, 0.7655]}, "method": {"name": "DD-RSH-CAM supercell at one k-point, with the atoms held where r²SCAN left them after a search in PBEsol, and corrected for its size", "program": "VASP 6.6.1, with our DFT code for the band gap and the permittivities, and pydefect 0.10.1 for the correction"}, "notes": ["Charges from +1 to −1 were calculated, in a supercell of 84 atoms whose images lie 11.6 Å apart. There, at one mean-value k-point, away from Γ, VASP relaxed twelve defect structures with PBEsol, and then, with r²SCAN, the best at each charge that the defect held. A relaxation stops, often at its first step in the second functional, once it is predicted to gain under 4 meV more in the first or 8 meV in the second, and that gain is counted. One that runs out of steps may have up to 50 meV left. The size correction (after Kumagai and Oba) uses a static permittivity of 23 to 32 by axis, from our DFT code's perturbation theory with r²SCAN. That functional gives this crystal a direct gap of only 0.50 eV, so the permittivity is a rough one, from a coarse k-mesh that avoids the points of high symmetry. Of three sites it is on the one that is lowest at a charge of +1, by 0.55 and 0.85 eV in PBEsol. Its other charges were started only there, and on another site its levels may differ.", "Only the nearest neighbours are listed, so longer bonds may be left out.", "A shallow level's depth isn't the hybrid's own, since the model takes its mass and permittivity from the study in r²SCAN."], "caution": "Some of these results are doubtful; see the notes after them.", "values": {"host_band_gap_eV": 0.32, "stable_charges": [1, 0], "further_charges_may_be_stable": true, "transition_levels": [{"charges": "+1/0", "above_valence_band_eV": 0.32, "below_conduction_band_eV": 0.0, "kind": "shallow donor"}]}, "structure": {"cell": {"a": 12.613, "b": 4.1, "c": 11.563}, "sites": [["La", "4c", 0.1622, 0.25, 0.0602], ["Zn", "4c", 0.0511, 0.25, 0.7655], ["Zn", "4c", 0.2211, 0.25, 0.3485], ["Zn", "4c", 0.4339, 0.25, 0.9643], ["As", "4c", 0.138, 0.25, 0.5664], ["As", "4c", 0.3543, 0.25, 0.7634], ["As", "4c", 0.4139, 0.25, 0.382]], "relaxed_in": "r²SCAN", "starting_structure": "a measured one from the Crystallography Open Database"}, "ground_state": {"method": "r²SCAN", "program": "our DFT code", "energy_above_hull_meV_per_atom": 0, "magnetic_order": "none"}, "notes_on_the_results": {"notes": ["Those differ slightly, which adds to the error of any difference between the runs, and can by itself fail a check.", "VASP then ran DD-RSH-CAM on two of the defect's structures and on the perfect cell, with the atoms held. Those are the states that were stable in r²SCAN or might become so, with any other spin that lay lowest in PBEsol but that neither of the two could hold, and the hybrid hasn't tested any other charge. The valence-band top is the perfect cell's highest level, moved by r²SCAN's step from its k-point to the true top, and the gap of 0.3 eV is DD-RSH-CAM's by our DFT code. DD-RSH-CAM's share of exact exchange falls from 100% at short range to 6% at long range, which is the inverse of the crystal's electronic permittivity, and is half way between at 0.4 Å.", "As the Fermi level rises through the gap, the defect's charge goes from +1 to 0. (+1/0) is shallow: no deeper state of its electron was found, and a hydrogen-like model with a calculated band mass of 0.35 free-electron masses binds it by under 0.01 eV. No negative state was found to be stable in the gap.", "Counting from the valence-band top, the study from r²SCAN's energies, in HSE06's gap of 0.4 eV, has (+1/0) shallow, under 0.01 eV from the conduction-band bottom by a hydrogen-like model.", "At a charge of +1, it has 5 As at 2.77 to 3.21 Å and 1 Zn at 3.32 Å, where Zn had 4 As at 2.49 to 2.55 Å and 1 Zn at 3.04 Å, and lies 0.5 Å off the site.", "In DD-RSH-CAM some of the charge is in a band at a charge of 0, so that state is left out.", "Where La has a partly filled d or f shell, its levels are less sure, since its structures and spins come from semilocal functionals, and a hybrid too can misplace such a shell. Much of the conduction-band bottom lies on La, whose 4f levels r²SCAN misplaces, so the defect's levels are less sure than usual. At a charge of −1 the extra electrons spread widely from each of the search's usual starting structures that settled in PBEsol, whose conduction band lies too low. So four distorted starting structures were relaxed again at a k-point where that band lies 0.39 eV higher. None gave a settled structure with those electrons localised in the gap. A DX centre isn't ruled out.", "These further numbers aren't settled. A state at a charge of 0 isn't counted, since some of the charge is in a band. If it is counted, then by DD-RSH-CAM's own states, at +1 and 0, (+1/0) lies 0.34 eV inside the conduction band. The energy of so spread an electron depends on the cell. At its one k-point, the perfect crystal's lowest empty level lies 0.59 eV above the conduction-band bottom, and the electron gains up to 0.10 eV by exchange with itself.", "Another form of this crystal is 3 meV per atom lower, so this one may be unstable to a distortion that this supercell can't hold.", "The remaining notes are on the crystal's structure and ground state.", "In r²SCAN, a gap as narrow as this crystal's is often half the real one, or less."], "on_the_method": {"known_error": "This sort of defect wasn't checked systematically, but donors' levels deeper than 0.1 eV were 0.4 eV from measured ones on average, and anion vacancies' 0.2 eV."}}, "run_times": {"this_property": ["Our DFT code, r²SCAN DFPT permittivity and Born charges with their ground state (28 atoms, 84 k-points, 336-point k-mesh for the density and further k-points of its own for the field's response): 4.8 min on 16 vCPUs (Intel Xeon).", "Our DFT code, RPA@r²SCAN dielectric matrix at one q-point with its ground state (28 atoms, 2 k-points, 2,495 empty bands, 100 eV screening cutoff): 4.5 min on 16 vCPUs (Intel Xeon).", "Our DFT code, DD-RSH-CAM single point (28 atoms, 24 k-points): 8.4 min on 32 vCPUs (AMD EPYC).", "Our DFT code, DD-RSH-CAM's screened stand-in single point with band energies (28 atoms, 24 k-points, bands at 1 k-point): 5.5 min on 32 vCPUs (Intel Xeon).", "Our DFT code, r²SCAN single point (28 atoms, 20 k-points): 16 s on 4 vCPUs (Intel Xeon 6975P-C).", "Our DFT code, HSE06 single point with band energies (28 atoms, 24 k-points, bands at 1 k-point): 7.1 min on 32 vCPUs (Intel Xeon).", "Our DFT code, r²SCAN single point with band energies (28 atoms, 32 k-points, bands at 4 k-points): 42 s on 4 vCPUs (Intel Xeon).", "Our DFT code, r²SCAN DFPT permittivity and Born charges with their ground state (28 atoms, 12 k-points): 12 min on 16 vCPUs (Intel Xeon).", "Our DFT code, r²SCAN DFPT Γ-point phonons with their ground state (28 atoms, 12 k-points): 39 min on 16 vCPUs (Intel Xeon).", "pydefect, finite-size charge corrections, 12 runs: 2 to 3 s each on 4 vCPUs, summing to 26 s.", "Its runs, timed or not, include those on the perfect crystal, and the semilocal search for the defect's structures."]}}